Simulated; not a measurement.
{"title": "Selective deposition: HfCl₄ [hafnium tetrachloride] on a layer of the inhibitor PhSH [benzenethiol] on bare W(110)", "layer": {"each_molecule_binds_by": "PhSH → C₆H₅S* + ½ H₂", "molecules_in_the_full_cell": 3, "molecules_per_nm2": 2.0, "note": "The layer is taken as given here, whether or not it would form and last at a process's temperature."}, "notation": "A star marks what is bound to the surface, and an inhibitor's group is written as its formula in square brackets.", "series": [{"series": "Selective deposition: HfCl₄ [hafnium tetrachloride] on a layer of PhSH [benzenethiol] on each surface", "what_changes": "the surface"}, {"series": "Selective deposition: each precursor on a layer of PhSH [benzenethiol] on bare W(110)", "what_changes": "the precursor"}, {"series": "Selective deposition: HfCl₄ [hafnium tetrachloride] on a layer of each inhibitor on bare W(110)", "what_changes": "the inhibitor"}], "method": {"slab": "The slab was cut from the bulk crystal, with 4 atomic layers. The lowest 2 are held at the bulk's places. Its pattern was then repeated in a wider cell. Learned potentials proposed the layer's packing. For this record DFT relaxed all but the 42 held atoms of the slab's 120 (W₈₄C₁₈H₁₅S₃), in a periodic cell of 12.94 by 12.94 Å at 118° (1.48 nm²) that is 27.5 Å high. Those atoms and that height are the full layer's.", "dft": "Plane-wave PAW DFT, with a cutoff of 510 eV (around which the plane waves fade out), a 2×2 mesh of k-points shifted from Γ by 0.5 and 0.5 of a step, Gaussian smearing of 0.2 eV and a dipole correction. Each gas is one molecule in a box, at the same cutoff. Structures were converged on r²SCAN+rVV10's own forces, to 0.05 eV/Å, or at worst 0.1, unless a doubt says otherwise, by our optimiser, in which a learned potential only chooses the next point. Each energy is then a single point with a search for lower electronic states, magnetic ones included. The values in optB88-vdW and rev-vdW-DF2 are such single points on r²SCAN+rVV10's structures, and not those methods' own minima or saddles. The values on a finer k-mesh are single points on the same structures.", "search": "The structures were proposed by the potential PET-MAD (PET-MAD-S 1.6, learned from r²SCAN without spin), with D3(BJ) added. For binding, the whole precursor was dropped on the layer from up to 32 starts, and the lowest were briefly annealed with the layer. A reaction's own start counts as bound too, unless the potential's way in to it has a hump that would hinder it. A lower start behind such a hump is noted, or listed as a reaction if it binds by over 1.8 eV. Each search's energies count from the lowest, in DFT, of a few forms of the layer alone, among them any lower one that it had itself made. These reactions were searched, unless a note says otherwise: the sort that is fastest on the clean face and up to two others, at the roomiest places that the layer leaves, and the likeliest of a few sorts of attack on the inhibitor. For each, the precursor was lowered into the layer from up to 32 starts, held with its bonds half made, and annealed. The lowest structures were climbed to saddles, or scanned along those bonds. Where the top was low, the precursor was also drawn back out by stages, to look for a higher point on its way in. DFT then converged the best path's top and its products, but didn't follow the path between them. A saddle has a negative curvature in DFT along the reacting bonds, and may have soft unstable motions besides. Where none was reached, the top is a structure that springs held, without the springs' energy, which can lie above or below the true saddle. Where the way in has a top too, the values are for the one whose free energy at 500 K is estimated to be higher, and each rate takes whichever is higher by its own method and temperature. A second learned potential also annealed some of the best structures, and its structure is used where DFT found that clearly lower. A lower pose or path, or another reaction altogether, may exist.", "states": "All of these are r²SCAN+rVV10's, unless a key names another method. An atom's number is its place in the cell, and a bonded neighbour is any atom within about 1.3 times the sum of the covalent radii, which at a saddle can be a mere contact. Energies count from the surface before the step, with any arriving gas far away. The dipole is the whole cell's, and is positive where its positive end is on top. The room above a site is the mean distance to the inhibitors' nearest heavy atom from points 1.5, 3 and 4.5 Å above it, each counted up to 6 Å. Positions are those of the precursor and the atoms that hold it, with the vacuum along +z.", "rates": "Rates are by transition-state theory, from each named method's energies on r²SCAN+rVV10's structures, with a value for each temperature. The spread is the range of the methods' logarithms. rev-vdW-DF2 and optB88-vdW are close kin, so their agreement shows little. Gases are ideal, with their translation, rigid rotation, symmetry number and spin. Estimated vibrations come from a rule of ours, which turns a gas's rigid motions into soft vibrations and is fitted to calculated ones, so their prefactors are only typical ones. On 919 calculated states, most of them outside that fit, it misses the free energy's thermal part by 12% on average (about 13-fold in a rate at 280 °C), and by far more with bulky ligands, so it's shifted to match a like calculated state where there is one. Every site is taken to cover 0.2 nm², to match the calculated one, to ignore its neighbours and to trap each molecule that strikes it while it's empty. Desorption follows from that by detailed balance. “At once” marks a constant over kT/h, about 10¹³ s⁻¹, where this theory fails and no spread is given. A reaction's rate is how fast an unreacted site is converted for good, if that were its only reaction. A product can fall back until its by-product leaves, or until a further step uses it up, which is assumed to take a second. Only the time that a site spends unreacted is counted, so a rate can exceed that step's. The rate includes the wait for a molecule, so it can't exceed the collisions, and methods that all reach that limit may still differ on the barrier. Tunnelling, other conformers and a weakly bound molecule's free gliding are left out, so the spread isn't the whole error. These are single steps on an ideal face, and not rates of growth."}, "known_errors": ["This method's transition states missed our check against measurements: r²SCAN+rVV10 put 18 of 19, mostly of small molecules on silicon and metals, lower against the gas than experiments do, and was off by 0.38 eV on average (76% of their mean size, or 3.7 decades in a rate at 250 °C), and rev-vdW-DF2 by 0.30 eV (59%). A second check judged r²SCAN+rVV10's mean errors by pass marks that we fixed beforehand. Its measurements are mostly of small molecules, and its desorptions mostly of weakly bound ones, near 200 K. The 55 free-energy barriers to desorption from metals were 22% off, mostly too high, which passes, but is no better than guessing one value for all (rev-vdW-DF2 was 30% off, mostly too low, and misses). Without Au and Ag r²SCAN+rVV10's error is 32%, which would miss. The 31 on bare oxides and graphite were 18% off, which passes (rev-vdW-DF2 was 29% off, and misses). The 20 prefactors of desorption were 1.5 decades off, mostly too high, which only just passes, but is no better than guessing one value for all. The 16 free-energy barriers to a first reaction on metals were 26% off, mostly too low, which misses (rev-vdW-DF2 was 26% off, mostly too low, and misses). The 14 free-energy barriers to a layer's decomposition on metals were 51% off, mostly too high, which misses, and is no better than guessing one value for all (rev-vdW-DF2 was 50% off, and misses). The worst was four times too high, in a perfect layer that left its fragments no free site, and 3 more layers gave no value. The 10 chances that a precursor reacts at a collision were 4.2 decades off, too high in 8, which misses, and is no better than guessing one value for all (rev-vdW-DF2 was 4.0 decades off, too high in 8, and misses). About half of those references are our estimates from the dose that saturates a face, whereas the calculation is for its best site. The 12 chances that H₂ or CH₄ reacts at a collision with a metal were 1.6 decades off, too high in 12, which passes (rev-vdW-DF2 was 1.0 decades off, too high in 10, and passes). The 43 full layers' densities were 27% off, which misses. On metals the outcome was right for 42 of 43 molecules that react on heating, and 18 of 27 that leave whole, which misses. Another 5 of its slowest cases hadn't ended. No rate was checked for a precursor of Mo, Ru or Hf, on a native oxide, or for any precursor on a layer.", "The layer is one packing in a small periodic cell, on an ideal slab, and a missing molecule repeats in every cell. A real layer has a range of gaps, and boundaries and dirt, and can spread aside to make room. A co-reactant can also change it, as by hydrolysing a silane's remaining ligands. So these numbers don't say whether a real film grows. No barrier in a layer has been checked against a measurement.", "Forty cases on layers were searched again, from another seed and with twice the effort. In r²SCAN+rVV10, 76 bound states moved by 0.06 eV on average (5% of the binding), and three were lower by 0.2 to 0.9 eV. 126 reactions' tops moved by 0.15 eV (13% of their mean distance from the gas's level): 12 were lower by 0.2 to 1.3 eV, and 14 higher by 0.2 to 1.0. So the fastest rate at 250 °C moved over a hundredfold on 17 of 75 faces. Both searches share their potentials and their rules for sites, and can miss the same path.", "Outside the rates, energies are electronic ones, extrapolated to no smearing, with no zero-point, thermal or entropy terms and no spin–orbit coupling. They hold for this slab and coverage, and the slab's size wasn't varied for this case.", "These are calculated steps on ideal slabs, and no forecast of whether or where a film grows, even where the methods agree. A rule that we built on such steps called 22 of 50 published cases of selective deposition rightly (44%), where always saying “no selectivity” gets 25."], "on_the_full_layer": {"the_layer_alone": {"room_above_the_roomiest_site_Å": 2.6, "work_function_eV": 3.53, "dipole_e_Å": 1.25}, "binding": {"value": {"quantity": "adsorption energy of the whole precursor, which is negative where it binds", "eV": {"r²SCAN+rVV10": -0.83, "optB88-vdW": -0.78, "rev-vdW-DF2": -0.64, "r²SCAN+rVV10 on a finer k-mesh": -0.83}, "agreement": "The slab's 3 methods with dispersion agree on the sign, and span 0.19 eV, or 23% of r²SCAN+rVV10's value."}, "held_by": "bonding of its Hf to an inhibitor's C", "shortest_distances_Å": {"its Hf to an inhibitor's C": 2.51}, "height_of_its_Hf_above_the_undisturbed_layer's_highest_heavy_atom_Å": 2.5, "bader_charge_of_the_bound_molecule_e": -0.13}, "reactions": [{"sort": "scission of its Hf–Cl bond", "equation": "HfCl₄ → HfCl₃* + Cl*", "outcome": "Its products didn't keep their bonds as DFT relaxed them."}], "not_searched": ["No further reaction was searched, since in the learned potential the precursor reacts freely with the face itself."], "rates": {"celsius": [150, 250, 350], "gas_pressure_Pa": 10, "log10_collisions_with_a_site_per_second": [4.2, 4.1, 4.1], "the_whole_molecule": {"vibrations": "estimated", "entropy_of_adsorption_J_per_mol_K_at_250_C_and_1_bar": -200, "desorption": {"log10_prefactor_per_second_at_250_C": 18.3, "arrhenius_activation_energy_eV_at_250_C": {"r²SCAN+rVV10": 0.77, "rev-vdW-DF2": 0.58, "optB88-vdW": 0.72}, "log10_rate_constant_per_second": {"r²SCAN+rVV10": [9.1, 10.9, 12.1], "rev-vdW-DF2": [11.4, 12.7, "at once"], "optB88-vdW": [9.8, 11.4, 12.5], "spread": [2.3, 1.8, null]}}, "log10_share_of_sites_taken_if_it_did_not_react": {"r²SCAN+rVV10": [-5.0, -6.8, -8.0], "rev-vdW-DF2": [-7.2, -8.6, -9.5], "optB88-vdW": [-5.6, -7.3, -8.4], "spread": [2.2, 1.8, 1.5]}}}, "notes_on_the_results": {"doubts": ["No reaction with lasting products was found, which doesn't show that there is none."]}}, "on_the_layer_with_one_molecule_missing": {"the_layer_alone": {"room_above_the_roomiest_site_Å": 4.6, "work_function_eV": 3.92, "dipole_e_Å": 0.93}, "binding": {"value": {"quantity": "adsorption energy of the whole precursor, which is negative where it binds", "eV": {"r²SCAN+rVV10": -3.19, "optB88-vdW": -2.84, "rev-vdW-DF2": -2.85, "r²SCAN+rVV10 on a finer k-mesh": -3.16}, "agreement": "The slab's 3 methods with dispersion agree on the sign, and span 0.35 eV, or 11% of r²SCAN+rVV10's value."}, "held_by": "bonding of its Hf to the face's W and bonding of its Cl to the face's W", "shortest_distances_Å": {"its Cl to the face's W": 2.57, "its Hf to the face's W": 2.79}, "height_of_its_Hf_above_the_undisturbed_layer's_highest_heavy_atom_Å": 0.2, "bader_charge_of_the_bound_molecule_e": -0.84}, "reactions": [{"sort": "scission of its Hf–Cl bond", "equation": "HfCl₄ → HfCl₃* + Cl*", "outcome": "Its products didn't keep their bonds as DFT relaxed them."}, {"sort": "an attack at the S that anchors the inhibitor, with a ligand going to the face's W", "equation": "[C₆H₅S]* + HfCl₄ → Cl* + [C₆H₅S]HfCl₃*", "outcome": "DFT converged a saddle, which in the learned potential leads from the whole precursor to the products.", "values": [{"quantity": "energy of the saddle, from the layer and the gas apart", "eV": {"r²SCAN+rVV10": -2.31, "optB88-vdW": -2.06, "rev-vdW-DF2": -2.04, "r²SCAN+rVV10 on a finer k-mesh": -2.3}, "agreement": "The slab's 3 methods with dispersion agree on the sign, and span 0.27 eV, or 12% of r²SCAN+rVV10's value."}, {"quantity": "barrier, from the bound precursor to the saddle", "eV": {"r²SCAN+rVV10": 0.89, "optB88-vdW": 0.77, "rev-vdW-DF2": 0.81, "r²SCAN+rVV10 on a finer k-mesh": 0.86}, "agreement": "The slab's 3 methods with dispersion span 0.12 eV, or 13% of r²SCAN+rVV10's value."}, {"quantity": "reaction energy with all the products on the surface, from the layer and the gas apart", "eV": {"r²SCAN+rVV10": -2.39, "optB88-vdW": -2.12, "rev-vdW-DF2": -2.11, "r²SCAN+rVV10 on a finer k-mesh": -2.38}, "agreement": "The slab's 3 methods with dispersion agree on the sign, and span 0.28 eV, or 12% of r²SCAN+rVV10's value."}], "states": [{"state": "the reaction's top", "energy_eV": -2.31, "lengths_Å": {"Hf109–S85": 2.65, "Hf109–Cl110": 3.16, "Cl110–W80": 2.51}, "height_of_its_Hf_above_the_undisturbed_layer's_highest_heavy_atom_Å": 0.5, "bonded_neighbours_Å": {"W80": "Cl110 2.51, 10 W at 2.67 to 3.19, Hf109 3.44", "S85": "C86 1.81, W64 2.49, W84 2.50, W81 2.63, Hf109 2.65", "Hf109": "Cl111 2.35, Cl113 2.38, Cl112 2.41, S85 2.65, W81 2.88, W76 3.27, W80 3.44", "Cl110": "W80 2.51, W75 2.58, W79 2.83"}, "bader_charges_e": {"W80": 0.16, "S85": -0.6, "Hf109": 2.09, "Cl110": -0.67}, "work_function_eV": 4.45, "dipole_e_Å": 0.49}, {"state": "the products on the surface", "energy_eV": -2.39, "lengths_Å": {"Hf109–S85": 2.76, "Hf109–Cl110": 3.84, "Cl110–W80": 2.5}, "height_of_its_Hf_above_the_undisturbed_layer's_highest_heavy_atom_Å": 0.5, "bonded_neighbours_Å": {"W80": "Cl110 2.50, 10 W at 2.68 to 3.20", "S85": "C86 1.82, W64 2.50, W84 2.53, W81 2.60, Hf109 2.76", "Hf109": "Cl111 2.36, Cl113 2.37, Cl112 2.42, S85 2.76, W81 2.80, W76 3.16", "Cl110": "W80 2.50, W79 2.59, W75 2.60"}, "bader_charges_e": {"W80": 0.19, "S85": -0.57, "Hf109": 2.05, "Cl110": -0.65}, "work_function_eV": 4.44, "dipole_e_Å": 0.5}], "notes_on_the_results": {"doubts": ["Its own way in had a hump, which isn't counted, since in the learned potential another pose gets to the face more easily. No path between the two was searched."]}}, {"sort": "the reaction of a pose as DFT relaxed it", "equation": "HfCl₄ → its products* (Hf–Cl parted)", "outcome": "A pose that the learned potential had reached from the gas, with springs keeping the precursor whole, reacted as DFT relaxed it. No barrier before that pose was searched for.", "values": [{"quantity": "reaction energy with all the products on the surface, from the layer and the gas apart", "eV": {"r²SCAN+rVV10": -3.06, "optB88-vdW": -2.68, "rev-vdW-DF2": -2.72, "r²SCAN+rVV10 on a finer k-mesh": -3.04}, "agreement": "The slab's 3 methods with dispersion agree on the sign, and span 0.38 eV, or 12% of r²SCAN+rVV10's value."}], "states": [{"state": "the products on the surface", "energy_eV": -3.06, "height_of_its_Hf_above_the_undisturbed_layer's_highest_heavy_atom_Å": 0.2, "bonded_neighbours_Å": {"Hf109": "Cl113 2.37, Cl112 2.40, Cl111 2.47, Cl110 2.82, W76 2.73, W80 3.08, W75 3.21, W81 3.31"}, "bader_charges_e": {"Hf109": 1.91}, "work_function_eV": 4.19, "dipole_e_Å": 0.71}], "positions_Å": {"the products on the surface": "W72 7.66 0.50 12.65; W73 7.53 3.26 12.61; W75 10.40 -1.11 12.71; W76 10.19 1.67 12.64; W80 12.92 -0.05 12.75; Hf109 11.16 0.91 15.08; Cl110 8.50 1.73 14.67; Cl111 9.96 -1.23 15.29; Cl112 13.17 -0.38 15.34; Cl113 11.25 2.55 16.79"}}], "rates": {"celsius": [150, 250, 350], "gas_pressure_Pa": 10, "log10_collisions_with_a_site_per_second": [4.2, 4.1, 4.1], "the_whole_molecule": {"vibrations": "estimated", "entropy_of_adsorption_J_per_mol_K_at_250_C_and_1_bar": -200, "desorption": {"log10_prefactor_per_second_at_250_C": 18.3, "arrhenius_activation_energy_eV_at_250_C": {"r²SCAN+rVV10": 3.13, "rev-vdW-DF2": 2.78, "optB88-vdW": 2.78}, "log10_rate_constant_per_second": {"r²SCAN+rVV10": [-19.0, -11.9, -7.0], "rev-vdW-DF2": [-14.9, -8.5, -4.2], "optB88-vdW": [-14.8, -8.4, -4.1], "spread": [4.2, 3.5, 2.9]}}, "log10_share_of_sites_taken_if_it_did_not_react": {"r²SCAN+rVV10": [0.0, 0.0, 0.0], "rev-vdW-DF2": [0.0, 0.0, 0.0], "optB88-vdW": [0.0, 0.0, 0.0], "spread": [0.0, 0.0, 0.0]}}, "reactions": [{"equation": "[C₆H₅S]* + HfCl₄ → Cl* + [C₆H₅S]HfCl₃*, where the inhibitor's group is in square brackets", "note": "By r²SCAN+rVV10 at 150 °C its product mostly falls back, so its rate rests on the assumed further step, and would be higher if that is quicker.", "vibrations": "estimated", "over_its_transition_state_from_the_bound_molecule": {"log10_prefactor_per_second_at_250_C": 13.1, "log10_rate_constant_per_second": {"r²SCAN+rVV10": [2.0, 4.1, 5.6], "rev-vdW-DF2": [2.9, 4.9, 6.2], "optB88-vdW": [3.4, 5.2, 6.5], "spread": [1.4, 1.1, 0.9]}}, "log10_rate_per_site_per_second_if_it_were_the_only_reaction": {"r²SCAN+rVV10": [-9.6, -7.8, -6.5], "rev-vdW-DF2": [-8.8, -7.1, -6.0], "optB88-vdW": [-8.6, -6.9, -5.8], "spread": [1.0, 0.9, 0.7]}}, {"equation": "HfCl₄ → its products* (Hf–Cl parted)", "note": "No barrier was found on the path to its product. By r²SCAN+rVV10 at 150 °C its product mostly falls back, so its rate rests on the assumed further step, and would be higher if that is quicker.", "vibrations": "estimated", "log10_rate_of_first_reaching_its_product_per_site_per_second": {"r²SCAN+rVV10": [4.2, 4.1, 4.1], "rev-vdW-DF2": [4.2, 4.1, 4.1], "optB88-vdW": [4.2, 4.1, 4.1], "spread": [0.0, 0.0, 0.0]}, "log10_rate_per_site_per_second_if_it_were_the_only_reaction": {"r²SCAN+rVV10": [-1.5, -1.2, -1.0], "rev-vdW-DF2": [-1.5, -1.2, -1.0], "optB88-vdW": [-1.9, -1.6, -1.3], "spread": [0.4, 0.4, 0.3]}}]}}, "run_times": ["annealing of the layer with the learned potential PET-MAD and D3(BJ), 2 runs (108 to 120 atoms): 170 to 252 s each on 16 vCPUs (Intel Xeon).", "search for the precursor's poses on the layer with the learned potential PET-MAD and D3(BJ), 2 runs (113 to 125 atoms): 511 to 572 s each on 16 vCPUs (AMD EPYC).", "search for the precursor's reaction in the layer with the learned potential PET-MAD and D3(BJ), 3 runs (113 to 125 atoms): 1,961 to 2,035 s each on 16 vCPUs (AMD EPYC).", "r²SCAN+rVV10 relaxation of a molecule in the DFT code, with the learned potential PET-MAD choosing the steps (5 atoms): 25 s on 8 vCPUs (AMD EPYC).", "r²SCAN+rVV10 single point of a molecule in the DFT code, with a search for lower electronic states, 2 runs (5 atoms): 30 to 46 s each on 8 vCPUs (AMD EPYC, Intel Xeon).", "r²SCAN+rVV10 relaxation, with the learned potential PET-MAD choosing the steps, 10 runs (108 to 125 atoms): 57 to 769 s each on 16 vCPUs (AMD EPYC, Intel Xeon).", "anneals by molecular dynamics, and relaxations with a learned potential, and not DFT, 7 runs (113 to 125 atoms): 90 to 265 s each on one shared H100.", "r²SCAN+rVV10 single point, with a search for lower electronic states, 11 runs (108 to 125 atoms): 656 to 4,068 s each on 16 vCPUs (AMD EPYC, Intel Xeon).", "r²SCAN+rVV10 search for a saddle in the DFT code, with the learned potential PET-MAD choosing the steps, 3 runs (113 to 125 atoms): 310 to 1,643 s each on 16 vCPUs (AMD EPYC, Intel Xeon).", "rev-vdW-DF2 single point, with a search for lower electronic states, 11 runs (108 to 125 atoms): 345 to 1,501 s each on 16 vCPUs (AMD EPYC, Intel Xeon).", "optB88-vdW single point, with a search for lower electronic states, 11 runs (108 to 125 atoms): 399 to 1,774 s each on 16 vCPUs (AMD EPYC, Intel Xeon).", "r²SCAN+rVV10 single point, with a search for lower electronic states, 11 runs (108 to 125 atoms): 649 to 1,979 s each on 32 vCPUs (AMD EPYC, Intel Xeon).", "rev-vdW-DF2 single point of a molecule in the DFT code, with a search for lower electronic states (5 atoms): 24 s on 8 vCPUs (AMD EPYC).", "optB88-vdW single point of a molecule in the DFT code, with a search for lower electronic states (5 atoms): 24 s on 8 vCPUs (AMD EPYC)."]}